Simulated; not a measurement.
{"formula": "Ba2YGaTe5", "space_group": "Cmc2_1", "property": "relaxed structure and ground state", "method": {"name": "r²SCAN+D4", "program": "dft", "in_general": "The crystal is relaxed with density functional theory in a plane-wave PAW code, using r²SCAN+D4, with spin. That is r²SCAN, a meta-GGA functional, with the D4 correction for dispersion forces. DFT starts from a learned potential's guess (PET-MAD or PET-OMat) where that lies near the starting structure, and from the starting structure too where the guess goes far. A few collinear magnetic orders are tried wherever a moment survives, and the relaxation keeps the starting symmetry unless such an order lowers it. All this is at 0 K, for perfectly ordered crystals, without zero-point energy, spin–orbit coupling or a Hubbard U. D4 adds an attraction between pairs of atoms, whose strength goes by their elements, their numbers of neighbours and their estimated charges, and a term for triples. For many elements the pairs' strength can change abruptly with the number of neighbours, which put steps of up to 40 meV per atom in the energies of their measured crystals as we scaled the cells. Such steps turned up with Be, Na, Mg, K, Ca, Cr, Mn, Fe, Co, Ni, Rb, Sr, Tc, Ru, Pd, In, Sn, Cs, Ba, Eu, Re, Os, Tl and Pb, though seldom with some of them. Smaller ones, of up to about 7 meV per atom, also turned up with some of the other elements, most often Mo and W.", "caveats": ["Spin–orbit coupling, which is left out, may narrow this gap. In our tests on 257 tellurides, pooled over methods from PBE and r²SCAN to hybrids and G₀W₀, it took 0.2 eV off the gap in the median, and up to 0.6."]}, "notes": ["The dispersion term of r²SCAN+D4 can change abruptly with an atom's number of neighbours. As we scaled measured crystals' cells, this put steps of up to 10 meV per atom in the energies of some with Ba. We didn't check this crystal or its elements' references for such a step. One could make its cell and energy wrong."], "values": {"volume_Å3_per_atom": 35.74, "density_g_per_cm3": 5.53, "formation_energy_eV_per_atom": -1.553, "band_gap_eV": 0.75, "least_direct_gap_eV": 0.75, "magnetic_order": "none"}, "structure": {"cell": {"a": 4.472, "b": 20.263, "c": 14.198}, "sites": [["Ba", "4a", 0, 0.1216, 0], ["Ba", "4a", 0, 0.1266, 0.3611], ["Y", "4a", 0, 0.204, 0.6617], ["Ga", "4a", 0, 0.4399, 0.2605], ["Te", "4a", 0, 0.0446, 0.653], ["Te", "4a", 0, 0.2967, 0.017], ["Te", "4a", 0, 0.3128, 0.3158], ["Te", "4a", 0, 0.3513, 0.6793], ["Te", "4a", 0, 0.4989, 0.9194]], "relaxed_in": "r²SCAN+D4", "starting_structure": "a measured one from the Crystallography Open Database", "before_relaxation": {"space_group": "Cmc2_1", "cell": {"a": 4.441, "b": 20.035, "c": 14.053}, "sites": [["Ba", "4a", 0, 0.1209, 0], ["Ba", "4a", 0, 0.1275, 0.3618], ["Y", "4a", 0, 0.2049, 0.6622], ["Ga", "4a", 0, 0.4413, 0.2583], ["Te", "4a", 0, 0.0449, 0.6501], ["Te", "4a", 0, 0.296, 0.0171], ["Te", "4a", 0, 0.3128, 0.3164], ["Te", "4a", 0, 0.3527, 0.6797], ["Te", "4a", 0, 0.4982, 0.919]]}}, "measured": ["Measured at 153 K: a = 4.441 Å, b = 20.035 Å and c = 14.053 Å (Yin et al., Inorganic Chemistry, 2012; COD 4330899). The relaxed volume is 2.9% larger. In the measured cell, the relaxed fractional coordinates put every atom within 0.04 Å of its measured place."], "notes_on_the_results": {"notes": ["Relaxed Ba₂YGaTe₅: space group Cmc2_1, 18 atoms in the primitive cell, 35.74 Å³ per atom, 5.53 g/cm³", "Neighbours: Ba1 has 8 Te at 3.43 to 4.01 Å. Ba2 has 7 Te at 3.44 to 3.83 Å [2 more Te at 4.47 to 4.56 Å]. Y has 6 Te at 2.99 to 3.23 Å [YTe₆ octahedron, angles 85 to 95°]. Ga has 4 Te (1 at 2.58, 1 at 2.69 and 2 at 2.72 Å) [GaTe₄ tetrahedron, angles 102 to 116°]. Te1 has 2 Ga at 2.72 Å (110° apart), 1 Y at 3.23 Å and 1 Ba at 4.01 Å. Te2 has 2 Y at 3.04 Å (95° apart) and 3 Ba (2 at 3.51 and 1 at 3.56 Å). Te3 has 1 Ga at 2.69 Å, 2 Y at 3.15 Å and 3 Ba (2 at 3.69 and 1 at 3.83 Å). Te4 has 1 Y at 2.99 Å and 4 Ba (2 at 3.43 and 2 at 3.44 Å). Te5 has 1 Ga at 2.58 Å and 4 Ba (2 at 3.48 and 2 at 3.54 Å). The shortest Y–Ga distance is 3.93 Å.", "Formation energy: −1.553 eV per atom, from bcc Ba (space group Im-3m), hcp Y (space group P6_3/mmc, ferromagnetic in r²SCAN+D4, unlike the real metal; the moments lower it by about 40 meV per atom), α-Ga (space group Cmce) and trigonal Te (space group P3_121).", "Magnetism: no moments survive from a start with parallel spins.", "Band gap (r²SCAN+D4): 0.75 eV, direct, at Γ. Spin–orbit coupling, which is left out, may narrow this gap. In our tests on 257 tellurides, pooled over methods from PBE and r²SCAN to hybrids and G₀W₀, it took 0.2 eV off the gap in the median, and up to 0.6."]}, "run_times": {"this_calculation": ["r²SCAN+D4 single point (18 atoms, 20 k-points, spin-polarised): 92 s on 4 vCPUs (Intel Xeon).", "r²SCAN+D4 single point (18 atoms, 80 k-points): 18 s on 16 vCPUs (AMD EPYC).", "r²SCAN+D4 relaxation, 2 runs (18 atoms): 18 s (81 k-points, 2 steps) and 34 s (40 k-points, 7 steps) on 16 vCPUs (AMD EPYC).", "r²SCAN+D4 single point with band energies, 2 runs (18 atoms, 40 k-points): 20 s (bands at 16 k-points) and 30 s (bands at 66 k-points) on 16 vCPUs (AMD EPYC).", "Together these used 38 vCPU-minutes."]}}